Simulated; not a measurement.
{"formula": "Ge8Te7Se", "space_group": "R3m", "property": "piezoelectric response", "method": {"name": "r²SCAN+rVV10, from the Berry phases and stresses of strained cells, the Born charges and the vibrations at Γ, at 0 K, with the response to a field in r²SCAN", "program": "dft", "known_error": "In our tests of r²SCAN on three crystals like wurtzite, d₃₃ was 2 to 20% from the measured one, and a soft crystal's coefficients, or those whose electrons' and atoms' parts largely cancel, can be much further off."}, "notes": ["The coefficients are the independent ones of one domain, in Voigt's notation, with x along a and y in the plane of a and b. e is for a held strain, and d for a free crystal.", "The values leave out spin–orbit coupling."], "caution": "The crystal's structure or ground state is in some doubt; see the notes after the results.", "structure": {"cell": {"a": 8.284, "c": 21.624}, "sites": [["Ge", "3a", 0, 0, 0], ["Ge", "3a", 0, 0, 0.4993], ["Ge", "9b", 0.1585, 0.8415, 0.8318], ["Ge", "9b", 0.1654, 0.8346, 0.334], ["Te", "3a", 0, 0, 0.2663], ["Te", "9b", 0.1665, 0.8335, 0.0991], ["Te", "9b", 0.1666, 0.8334, 0.5991], ["Se", "3a", 0, 0, 0.7716]], "relaxed_in": "r²SCAN+rVV10", "starting_structure": "an ordered model of a disordered alloy, made by putting other elements into a structure from the Materials Project or the Crystallography Open Database and relaxing it with the learned potential PET-OMat"}, "values": {"largest_longitudinal_e_C_per_m2": 2.67, "largest_longitudinal_d_pC_per_N": 81.7, "largest_shear_d_pC_per_N": 159, "size_of_hydrostatic_d_pC_per_N": 34.4, "largest_longitudinal_g_mV_m_per_N": 131, "largest_thickness_coupling_k2_percent": 19.1, "largest_shear_thickness_coupling_k2_percent": 28.5, "largest_clamped_film_e31f_C_per_m2": 3.37, "largest_harvesting_figure_GPa": 10.5, "e_C_per_m2": {"e15": -2.53, "e22": 0.83, "e31": 0.23, "e33": -1.79}, "d_pC_per_N": {"d15": -131, "d22": 45.3, "d31": 12.9, "d33": -60.1}, "elastic_constants_GPa": {"C11": 98.6, "C12": 20.5, "C13": 21.7, "C33": 39.1, "C44": 33.6, "C14": -20.6}}, "ground_state": {"method": "r²SCAN+rVV10", "program": "dft", "energy_above_hull_meV_per_atom": 37, "magnetic_order": "none"}, "notes_on_the_results": {"notes": ["The longitudinal e is largest in size along (x, y, z) = (0.00, −0.78, 0.63), at −2.67 C/m². Of that, +0.26 comes from the electrons with the atoms held, and −2.93 from the atoms' shifts, to which the vibration at 95 cm⁻¹ (50% Te and 50% Ge, by kinetic energy) gives −1.47.", "A plate's most nearly longitudinal thickness vibration has a coupling k² of up to 19.1%, with the plate's normal along c. Along it, the static permittivity with the cell held is 39.1, and the stiffness against stretching is 39 GPa. A shear thickness vibration's k² is up to 28.5%, with the normal along a. Its motion is along (x, y, z) = (0.00, 0.72, 0.70), with an e of 2.36 C/m² in size and a stiffness at zero field of 15.8 GPa. The static permittivity along that normal is 101.", "In a film that its substrate holds in the plane, the transverse coefficient e₃₁,f, which is the charge on its faces for a stretch in the plane, is up to 3.37 C/m² in size, with the film's normal along (x, y, z) = (0.00, −0.99, 0.15). With that normal, e₃₁,f is +3.37 C/m² for a stretch along (x, y, z) = (1.00, 0.00, 0.00), against +0.74 for one across that. Of the +3.37, +1.03 comes from the electrons with the atoms held, and +2.34 from the atoms' shifts, to which the vibration at 95 cm⁻¹ (50% Te and 50% Ge, by kinetic energy) gives +1.53. The harvesting figure e₃₁,f²/ε is up to 10.5 GPa, with the normal along (x, y, z) = (0.00, −0.92, 0.39), where e₃₁,f is 3.25 C/m² in size and the film's relative permittivity is 113.", "In size, the largest longitudinal d is 81.7 pC/N, along (x, y, z) = (0.00, −0.83, 0.56). The largest voltage coefficient g of a plate with electrodes on its faces, which is d over the free crystal's permittivity, both along its normal, is 131 mV m/N, along c. The largest shear coefficient of any cut is 159 pC/N in size, with the field along a, and the shear in a plane that contains the field. The hydrostatic coefficient, which is the polarisation that an equal pressure on all sides gives, is 34.4 pC/N in size. For a field along the polar axis, in whichever sense gives the larger result, the least of the three principal strain coefficients is −12.9 pC/N.", "The remaining notes are on the crystal's structure and ground state.", "In r²SCAN+rVV10, a gap as narrow as this crystal's is often half the real one, or less."]}, "run_times": {"this_property": ["r²SCAN+rVV10 finite-difference Γ-point phonons with their ground state (16 atoms, 98 k-points): 5.4 min on 16 vCPUs (AMD EPYC).", "r²SCAN DFPT permittivity and Born charges with their ground state (16 atoms, 98 k-points, 9×9×9 k-mesh for the density and further k-points of its own for the field's response): 27 s on one H100 GPU.", "r²SCAN+rVV10 single point with Berry-phase polarisation, 5 runs (16 atoms, 6×6×6 k-mesh): 2.1 to 3.4 min each on 16 vCPUs (AMD EPYC), summing to 15 min.", "Together these used 5.4 vCPU-hours and 27 s of an H100."]}}